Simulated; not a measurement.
{"formula": "GaAl2N3", "space_group": "Cm", "property": "refractive index and optical absorption", "method": {"name": "r²SCAN by independent particles, moved to HSE06's gap, without excitons, local fields, phonons or spin–orbit coupling", "program": "dft", "known_error": "In our tests on 54 crystals with direct gaps over 1.2 eV, it missed the refractive index measured below the gap by 3% on average, while Abbe numbers were about a quarter too high, and absorption near the edge was often only half the measured."}, "notes": ["The remaining notes are on the crystal's structure and ground state.", "The gap in r²SCAN is typically 20 to 30% too narrow, by our tests."], "values": {"refractive_index_at_long_wavelengths": 2.07, "electronic_permittivity": 4.27, "refractive_index_at_589_nm": 2.11, "refractive_index_at_589_nm_by_polarisation": {"along b": 2.09, "at 44° from c": 2.09, "at 29° from a": 2.13}, "birefringence_at_long_wavelengths": 0.036, "birefringence_at_589_nm": 0.039, "abbe_number": 38, "onset_of_direct_absorption_at_1_per_μm_eV": 4.72, "onset_above_band_gap_eV": 0.03, "onset_of_direct_absorption_at_10_per_μm_eV": 5.51, "direct_absorption_at_589_nm_per_μm": 0, "efficiency_of_an_ideal_solar_cell_0.5_μm_thick_by_direct_absorption_percent": 0.0}, "measured": ["Measured on Al2GaN3 (alloy, P63mc): refractive index 2.176 (film, in the basal plane, prism coupling at 632.8 nm).", "Measured on Al2GaN3 (alloy, P63mc): refractive index 2.211 (film, along c, prism coupling at 632.8 nm).", "Measured on Al2GaN3 (alloy, P63mc): refractive index 2.174 (film, in the basal plane, prism coupling at 632.8 nm)."], "structure": {"cell": {"a": 11.475, "b": 3.131, "c": 7.413, "beta": 104.81}, "sites": [["Ga", "2a", 0, 0, 0], ["Ga", "2a", 0.3325, 0, 0.6641], ["Al", "2a", 0.0556, 0, 0.6086], ["Al", "2a", 0.3866, 0, 0.2773], ["Al", "2a", 0.6655, 0, 0.3324], ["Al", "2a", 0.7208, 0, 0.945], ["N", "2a", 0.1282, 0, 0.8691], ["N", "2a", 0.1784, 0, 0.4784], ["N", "2a", 0.4621, 0, 0.5367], ["N", "2a", 0.5144, 0, 0.1574], ["N", "2a", 0.7913, 0, 0.2067], ["N", "2a", 0.8451, 0, 0.8202]], "relaxed_in": "r²SCAN", "starting_structure": "a calculated one from the Materials Project"}, "ground_state": {"method": "r²SCAN", "program": "dft", "energy_above_hull_meV_per_atom": 6, "magnetic_order": "none"}, "notes_on_the_results": {"notes": ["Every transition is moved up by 0.80 eV, which makes the least direct gap 4.69 eV, as in HSE06. That is also its band gap.", "The transition across r²SCAN's least direct gap, at Γ, is allowed: its Kane energy 2|p|²/m is 8.3 eV, as a mean over polarisations. That is summed over the 2 transitions within about 0.03 eV of the lowest. Another strong transition lies only 0.07 eV higher, and isn't counted.", "The polarisations' onsets lie close together: their spread, from where one reaches 1 per μm to where all do, is 0.07 eV.", "Up to 12 eV, the mean ε₂, smoothed, has a peak of 7.7 at 8.9 eV.", "The onsets share the error of HSE06's gap. In our tests on crystals other than halides to which it gave 4 to 6 eV, HSE06 missed 14 measured band gaps by 0.4 eV on average, nearly always too narrow, and 28 edges of absorption by as much, either way."]}, "run_times": {"this_property": ["HSE06 single point (12 atoms, 48 k-points): 12 s on 16 vCPUs (AMD EPYC).", "r²SCAN single point with independent-particle optics, 2 runs (12 atoms, 120 k-points): 19 s (1 k-point for the optics, 20 empty bands) and 2.4 min (31 empty bands) on 4 vCPUs (AMD EPYC).", "Together these used 14 vCPU-minutes."]}}